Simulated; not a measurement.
{"formula": "Sr3Pd2Ga", "space_group": "Pnma", "property": "electric field gradients and quadrupole couplings", "method": {"name": "r²SCAN", "program": "our DFT code", "known_error": "In our tests on 74 crystals, 83 quadrupole couplings of various elements lay typically 10% from the measured ones, and within 25% four times in five, though small ones can be far off."}, "notes": ["The gradients are for atoms at rest. Vzz is the tensor's principal value of largest size. A coupling is the size of eQVzz/h, for the isotope's tabulated quadrupole moment Q (Stone, IAEA, INDC(NDS)-0833, 2021). A site's number counts its element's sites in the structure's order."], "caution": "Some of these results are doubtful; see the notes after them.", "structure": {"cell": {"a": 12.344, "b": 4.396, "c": 13.027}, "sites": [["Sr", "4c", 0.0657, 0.25, 0.1161], ["Sr", "4c", 0.1926, 0.25, 0.8038], ["Sr", "4c", 0.3771, 0.25, 0.0517], ["Pd", "4c", 0.2973, 0.25, 0.4723], ["Pd", "4c", 0.4599, 0.25, 0.8167], ["Ga", "4c", 0.1263, 0.25, 0.3587]], "relaxed_in": "r²SCAN", "starting_structure": "a calculated one from the Alexandria database"}, "values": {"sites": {"Sr1": {"Vzz_1e21_V_per_m2": -3.42, "asymmetry": 0.77, "isotope": "87Sr", "quadrupole_coupling_size_MHz": 25.3, "highest_NQR_line_MHz": 4.0}, "Sr2": {"Vzz_1e21_V_per_m2": 3.91, "asymmetry": 0.64, "isotope": "87Sr", "quadrupole_coupling_size_MHz": 28.9, "highest_NQR_line_MHz": 4.65}, "Sr3": {"Vzz_1e21_V_per_m2": 5.06, "asymmetry": 0.74, "isotope": "87Sr", "quadrupole_coupling_size_MHz": 37.3, "highest_NQR_line_MHz": 5.93}, "Pd1": {"Vzz_1e21_V_per_m2": -6.74, "asymmetry": 0.37, "isotope": "105Pd", "quadrupole_coupling_size_MHz": 108, "highest_NQR_line_MHz": 31.5}, "Pd2": {"Vzz_1e21_V_per_m2": -4.41, "asymmetry": 0.45, "isotope": "105Pd", "quadrupole_coupling_size_MHz": 70.3, "highest_NQR_line_MHz": 20.3}, "Ga": {"Vzz_1e21_V_per_m2": 5.46, "asymmetry": 0.28, "Vzz_axis": "at 87° to its shortest bond (to Pd)", "isotope": "69Ga", "quadrupole_coupling_size_MHz": 22.6, "highest_NQR_line_MHz": 11.4}}}, "ground_state": {"method": "r²SCAN", "program": "our DFT code", "energy_above_hull_meV_per_atom": 32, "magnetic_order": "none"}, "notes_on_the_results": {"notes": ["By Löwdin's projections, Ga's p orbital along the axis of Vzz holds 0.79 electrons, and the two across it 0.77 each on average. These counts move charge from anions to cations, so they compare only between sites with like neighbours, and to about 0.03 electron. In our tests an imbalance of under 0.2 electron followed the gradient poorly.", "The gradient at Pd1 and Pd2 is what is left of large parts that cancel. In our repeats of gradients over 0.3 × 10²¹ V/m² that passed our other checks, our DFT code's and VASP's sizes differed by over a quarter at 3 of 36 sites of Pd and 12 of 55 of Pt.", "At Sr1, Sr2, Sr3, Pd1 and Pd2, a coarser mesh of k-points may change the gradient by up to a quarter, or by 0.04 × 10²¹ V/m² where it is small."]}, "run_times": {"this_property": ["Our DFT code, r²SCAN single point with electric field gradients, 2 runs (24 atoms): 37 s (126 k-points) and 45 s (264 k-points) on 16 vCPUs.", "Our DFT code, r²SCAN single point (24 atoms, 126 k-points): 24 s on 16 vCPUs (AMD EPYC).", "Together these used 28 vCPU-minutes."]}}